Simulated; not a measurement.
{"material": "amorphous SiO₂/largely crystalline HfO₂ with an oxide layer of 50% Mg and 50% Sm", "family": "dipole layers between amorphous silica and largely crystalline hafnia", "design": {"dopant": "Mg", "codopant": "Sm", "share": 50}, "added_cations_1e14_per_cm2": {"Mg": 3.63, "Sm": 3.63}, "method": "Learned potentials made this structure. NEP89 quenched the two films, and PET-MAD relaxed them, and then, with every mass set to 25 u, melted the middle of the stack at 5000 K, held it at 3200 K for 4.5 ps, cooled it to 1400 K in 9 ps and then to 100 K, and relaxed it. r²SCAN in our DFT code at 500 eV (PAW, Γ point, dipole correction) then relaxed it for up to 12 steps, towards 0.12 eV/Å. Atoms tagged 0 stayed where the potentials put them, and those tagged 2 moved as one body. The undoped stacks' and crystalline oxides' values were calculated beforehand in our DFT code, with the same PAW files. A threshold shift is the vacuum step of a blank, which is the same stack with a layer of HfO₂, less this stack's. The learned potential is poor for open 4f shells, so it melted Y in place of Sm, and only the DFT relaxation tells the two apart. There Sm is trivalent, with its 4f electrons held in the core, so their levels are left out of the gap.", "check_against_measurements": "This method missed its check: for six elements, differences between mean shifts were 0.32 V off, where 0.25 was allowed and predicting no change gives 0.44. That supports a large change's direction, and not its size. The other quantities are unchecked. No measured shift was compared for Sm.", "limits": "There is no silicon channel, gate metal or fixed charge, and the layer was put at the interface by hand. The potentials have no explicit long-range electrostatics. PET-MAD's energies favour large dipoles more than r²SCAN's do, so it probably exaggerates differences between layers. The slab's free faces can set its gap. The melt's height is fixed by an assumed volume for each oxide, which the added thickness mostly repeats.", "note": "This is one small glass. Its step scatters from glass to glass by 0.6 to 1.2 V, depending on the layer, so only the mean of many is a prediction. A state's shares are as our DFT code divides it among the atoms, and another division would give other shares.", "caution": "Some of these results are doubtful; see the notes after them.", "zero_of_the_shifts": "The blank only adds HfO₂ to HfO₂, which should shift nothing, yet its vacuum step lies 0.26 ± 0.05 V from that of the stack with no layer, for an unknown cause. So the zero of these shifts is unsure by about that much, and those from the blank were mostly more negative than the measured ones.", "threshold_shift_of_all_cells_V": {"mean": -0.436, "standard_error": 0.072, "cells": 128, "mean_from_the_stack_with_no_layer": -0.172}, "r2SCAN": {"vacuum_step_hafnia_less_silica_eV": -1.87, "slab_gap_eV": 3.797, "highest_filled_state_shares": {"O": 0.95, "Si": 0.04, "Hf": 0.0, "Sm": 0.01, "Mg": 0.0}, "lowest_empty_state_shares": {"O": 0.4, "Si": 0.0, "Hf": 0.6, "Sm": 0.0, "Mg": 0.0}, "threshold_shift_V": 0.243, "largest_force_left_eV_per_angstrom": 0.113, "dopants": {"Mg": {"effective_coordination_number": 4.0, "oxygen_bond_angstrom": 2.011, "share_of_its_oxygens_on_Si": 0.8, "share_of_its_oxygens_on_Hf": 0.4}, "Sm": {"effective_coordination_number": 6.08, "oxygen_bond_angstrom": 2.355, "share_of_its_oxygens_on_Si": 0.67, "share_of_its_oxygens_on_Hf": 0.46}}, "Si_O_Si_bridges": 38, "oxygens_on_one_Si": 20, "O_O_bonds": 0}, "structure_from_the_learned_potentials": {"cell_angstrom": [10.5, 10.5, 29.0], "elements": "O O O Si O Si Si Si O O O O O O Si O Si Si O O O O O O Si O Si O O Si Si Si O Si O O O Si Si O O O O O O O O Si O O O Si O Si O O O O O O Si O Si O Si O Si O Si O Si O O O O O O O Hf O O O O O O Hf Hf Hf O Hf O Hf O O Hf O O O O O O O O O O Hf O O Hf O O O O Hf O Hf Hf O O O O Hf O Hf O O Hf O O O Hf Hf O O Hf Hf Hf Hf O Hf Hf O O Hf O O O Sm Mg O O O Sm Mg O O O Sm Mg Sm Mg O", "tags": "101000111111111001111000110001010101111100111011101011100000001001110000112112112122122211111222121211211222112211112222212112211111212222212221111111111111111111", "positions_angstrom": [[6.516, 7.842, 11.456], [4.009, 0.845, 5.952], [0.474, 1.908, 14.729], [4.506, 9.771, 6.067], [3.148, 3.468, 6.42], [2.521, 4.906, 7.016], [3.71, 5.1, 9.952], [8.697, 3.043, 9.373], [4.494, 10.3, 12.402], [0.248, 5.309, 11.267], [7.308, 3.143, 10.094], [9.706, 0.929, 12.676], [2.704, 6.044, 10.757], [8.862, 7.793, 12.72], [2.073, 9.662, 16.585], [4.399, 2.02, 8.312], [7.486, 9.611, 6.259], [4.184, 2.096, 9.966], [3.779, 2.23, 13.324], [3.085, 1.172, 10.749], [7.182, 0.107, 12.023], [7.993, 0.663, 6.117], [10.472, 0.589, 6.502], [8.596, 8.468, 5.844], [5.724, 0.074, 11.364], [7.845, 6.236, 10.401], [9.773, 7.464, 6.4], [3.448, 8.718, 5.356], [9.188, 4.302, 8.53], [3.331, 0.988, 12.396], [3.411, 1.947, 7.015], [5.341, 6.072, 15.273], [0.634, 7.739, 5.511], [0.638, 1.498, 13.126], [2.069, 1.305, 7.673], [1.871, 0.468, 12.939], [2.329, 4.231, 15.178], [8.183, 7.613, 11.296], [10.319, 3.883, 11.866], [8.037, 9.986, 14.755], [2.666, 6.396, 6.308], [0.243, 10.16, 8.898], [8.909, 8.671, 10.236], [3.642, 3.557, 10.36], [1.025, 2.942, 12.426], [9.349, 5.873, 6.328], [5.657, 9.846, 9.944], [1.295, 6.574, 11.364], [0.812, 7.795, 10.368], [8.902, 1.745, 8.396], [5.502, 1.672, 10.895], [9.834, 4.478, 7.041], [5.206, 5.472, 10.487], [7.533, 0.913, 15.399], [9.702, 2.915, 10.684], [1.863, 9.152, 7.196], [10.144, 7.732, 7.977], [6.03, 9.548, 5.486], [9.42, 3.087, 6.236], [0.948, 4.583, 7.19], [9.185, 1.55, 6.796], [3.348, 5.159, 8.373], [6.24, 6.669, 10.318], [7.209, 9.273, 7.822], [2.166, 7.961, 6.082], [6.163, 0.459, 16.118], [10.301, 8.608, 9.365], [8.734, 1.409, 16.443], [1.078, 0.036, 7.558], [4.611, 9.432, 7.665], [5.838, 8.989, 8.62], [5.655, 7.423, 9.008], [9.579, 4.483, 15.988], [4.34, 5.877, 13.989], [1.68, 4.294, 23.592], [5.938, 9.168, 17.947], [8.687, 9.534, 17.974], [4.119, 0.784, 23.641], [9.644, 0.877, 18.221], [8.788, 2.908, 18.688], [1.715, 2.547, 21.635], [8.282, 7.819, 19.753], [1.679, 0.793, 23.588], [6.932, 7.788, 23.592], [8.697, 5.717, 18.571], [5.556, 4.288, 22.118], [0.308, 4.29, 22.116], [8.225, 6.037, 23.216], [0.635, 4.255, 19.85], [7.042, 2.399, 19.556], [3.066, 7.793, 19.727], [1.999, 5.994, 19.466], [5.743, 7.757, 20.013], [4.122, 4.286, 23.642], [5.556, 0.786, 22.119], [9.369, 0.789, 23.644], [3.234, 9.283, 17.726], [1.717, 9.538, 21.634], [9.168, 3.929, 13.033], [9.372, 4.288, 23.642], [0.818, 9.879, 17.696], [0.537, 7.925, 19.873], [9.688, 2.541, 21.826], [3.06, 0.8, 19.459], [5.062, 4.606, 16.001], [8.223, 9.536, 23.217], [9.693, 9.542, 21.828], [4.44, 2.536, 21.828], [7.184, 9.528, 19.518], [6.073, 4.292, 19.945], [6.966, 6.039, 21.633], [9.691, 6.039, 21.823], [3.288, 2.768, 17.586], [4.673, 4.315, 18.058], [5.884, 6.08, 18.047], [9.989, 4.353, 17.928], [8.222, 2.538, 23.219], [4.441, 9.535, 21.826], [6.968, 9.533, 21.635], [6.931, 4.29, 23.589], [1.681, 7.787, 23.586], [1.918, 2.519, 16.01], [1.717, 6.035, 21.63], [9.664, 7.624, 18.233], [0.656, 6.116, 17.928], [4.442, 6.036, 21.826], [0.305, 0.792, 22.118], [5.811, 0.715, 19.901], [0.535, 0.819, 19.908], [3.225, 4.224, 19.682], [1.95, 9.576, 19.54], [2.04, 2.555, 19.462], [9.373, 7.786, 23.638], [8.3, 0.736, 19.717], [0.308, 7.788, 22.114], [5.56, 7.786, 22.119], [2.972, 6.036, 23.214], [2.971, 2.538, 23.217], [4.121, 7.786, 23.642], [7.068, 6.154, 19.616], [2.973, 9.535, 23.216], [6.965, 2.537, 21.636], [6.928, 0.787, 23.589], [4.503, 7.651, 18.229], [3.326, 5.985, 17.891], [1.486, 6.907, 12.918], [5.862, 2.63, 17.985], [4.656, 0.772, 17.701], [8.726, 9.758, 12.963], [2.677, 0.601, 16.105], [0.716, 2.518, 17.691], [6.874, 6.447, 14.964], [7.062, 8.552, 16.04], [9.233, 2.94, 14.861], [8.96, 7.435, 16.377], [4.794, 7.436, 16.059], [1.815, 8.476, 15.598], [2.372, 6.558, 14.773], [4.033, 3.907, 14.168], [7.743, 2.27, 12.051], [8.748, 6.02, 15.027], [7.484, 2.135, 14.333]]}, "structure_after_r2SCAN": {"cell_angstrom": [10.5, 10.5, 29.0], "elements": "O O O Si O Si Si Si O O O O O O Si O Si Si O O O O O O Si O Si O O Si Si Si O Si O O O Si Si O O O O O O O O Si O O O Si O Si O O O O O O Si O Si O Si O Si O Si O Si O O O O O O O Hf O O O O O O Hf Hf Hf O Hf O Hf O O Hf O O O O O O O O O O Hf O O Hf O O O O Hf O Hf Hf O O O O Hf O Hf O O Hf O O O Hf Hf O O Hf Hf Hf Hf O Hf Hf O O Hf O O O Sm Mg O O O Sm Mg O O O Sm Mg Sm Mg O", "tags": "101000111111111001111000110001010101111100111011101011100000001001110000112112112122122211111222121211211222112211112222212112211111212222212221111111111111111111", "positions_angstrom": [[6.535, 7.778, 11.453], [4.009, 0.845, 5.952], [0.299, 1.963, 14.471], [4.506, 9.771, 6.067], [3.148, 3.468, 6.42], [2.521, 4.906, 7.016], [3.709, 5.084, 9.944], [8.551, 3.067, 9.268], [4.35, 10.236, 12.362], [0.208, 5.344, 11.026], [7.092, 3.136, 9.82], [9.599, 0.956, 12.376], [2.716, 6.032, 10.75], [8.838, 7.638, 12.74], [1.905, 9.732, 16.24], [4.399, 2.02, 8.312], [7.486, 9.611, 6.259], [4.151, 2.086, 9.943], [3.588, 2.156, 13.273], [3.028, 1.144, 10.659], [7.069, 0.03, 12.031], [7.993, 0.663, 6.117], [10.472, 0.589, 6.502], [8.596, 8.468, 5.844], [5.619, 0.012, 11.375], [7.841, 6.186, 10.344], [9.773, 7.464, 6.4], [3.448, 8.718, 5.356], [9.188, 4.302, 8.53], [3.191, 0.926, 12.307], [3.411, 1.947, 7.015], [5.295, 6.066, 14.887], [0.634, 7.739, 5.511], [0.498, 1.536, 12.885], [2.069, 1.305, 7.673], [1.694, 0.449, 12.752], [2.247, 4.239, 14.9], [8.187, 7.514, 11.282], [10.212, 3.982, 11.715], [8.182, 10.12, 14.531], [2.666, 6.396, 6.308], [0.243, 10.16, 8.898], [8.958, 8.633, 10.314], [3.631, 3.544, 10.378], [0.907, 2.978, 12.2], [9.349, 5.873, 6.328], [5.602, 9.816, 9.948], [1.28, 6.565, 11.272], [0.887, 7.83, 10.302], [8.902, 1.745, 8.396], [5.428, 1.627, 10.919], [9.834, 4.478, 7.041], [5.209, 5.442, 10.464], [7.533, 0.995, 15.135], [9.474, 3.001, 10.629], [1.863, 9.152, 7.196], [10.144, 7.732, 7.977], [6.03, 9.548, 5.486], [9.42, 3.087, 6.236], [0.948, 4.583, 7.19], [9.185, 1.55, 6.796], [3.348, 5.159, 8.373], [6.236, 6.637, 10.29], [7.209, 9.273, 7.822], [2.166, 7.961, 6.082], [6.144, 0.466, 15.733], [10.32, 8.612, 9.356], [8.648, 1.571, 16.209], [1.078, 0.036, 7.558], [4.611, 9.432, 7.665], [5.838, 8.989, 8.62], [5.655, 7.423, 9.008], [9.539, 4.648, 15.686], [4.296, 5.85, 13.614], [1.578, 4.359, 23.224], [5.81, 9.208, 17.579], [8.571, 9.608, 17.618], [4.017, 0.85, 23.274], [9.549, 0.947, 17.924], [8.708, 3.007, 18.418], [1.613, 2.612, 21.267], [8.165, 7.892, 19.373], [1.577, 0.859, 23.22], [6.83, 7.853, 23.225], [8.616, 5.798, 18.238], [5.455, 4.353, 21.751], [0.206, 4.356, 21.748], [8.123, 6.102, 22.848], [0.551, 4.337, 19.504], [6.946, 2.473, 19.194], [2.981, 7.84, 19.379], [1.908, 6.052, 19.107], [5.637, 7.814, 19.652], [4.02, 4.352, 23.275], [5.454, 0.851, 21.752], [9.268, 0.855, 23.276], [3.07, 9.272, 17.343], [1.615, 9.604, 21.266], [9.116, 4.16, 12.906], [9.27, 4.354, 23.274], [0.698, 9.993, 17.379], [0.433, 7.994, 19.514], [9.586, 2.607, 21.458], [2.932, 0.846, 19.116], [4.984, 4.631, 15.664], [8.121, 9.602, 22.85], [9.591, 9.607, 21.461], [4.338, 2.602, 21.461], [7.071, 9.591, 19.142], [5.961, 4.358, 19.58], [6.865, 6.104, 21.265], [9.589, 6.104, 21.455], [3.19, 2.828, 17.252], [4.594, 4.364, 17.698], [5.787, 6.144, 17.68], [9.896, 4.433, 17.592], [8.12, 2.604, 22.851], [4.34, 9.601, 21.458], [6.866, 9.598, 21.267], [6.829, 4.356, 23.221], [1.579, 7.852, 23.218], [1.819, 2.538, 15.683], [1.616, 6.1, 21.262], [9.564, 7.687, 17.851], [0.584, 6.197, 17.565], [4.34, 6.102, 21.458], [0.204, 0.857, 21.751], [5.704, 0.784, 19.533], [0.426, 0.892, 19.582], [3.133, 4.297, 19.328], [1.846, 9.619, 19.186], [1.949, 2.618, 19.109], [9.271, 7.852, 23.271], [8.181, 0.798, 19.378], [0.206, 7.853, 21.746], [5.458, 7.851, 21.751], [2.87, 6.101, 22.847], [2.87, 2.603, 22.849], [4.02, 7.851, 23.275], [6.969, 6.221, 19.247], [2.871, 9.6, 22.849], [6.863, 2.602, 21.268], [6.826, 0.852, 23.221], [4.4, 7.698, 17.865], [3.213, 6.036, 17.499], [1.341, 6.844, 12.835], [5.804, 2.711, 17.598], [4.553, 0.812, 17.297], [8.772, 9.739, 12.746], [2.568, 0.636, 15.756], [0.624, 2.586, 17.369], [6.832, 6.421, 14.62], [6.993, 8.598, 15.642], [9.121, 3.105, 14.654], [8.936, 7.482, 16.0], [4.66, 7.414, 15.662], [1.53, 8.595, 15.248], [2.346, 6.589, 14.725], [3.91, 3.935, 13.855], [7.593, 2.274, 11.881], [8.799, 6.187, 14.422], [7.402, 2.265, 14.138]]}, "notes_on_the_results": {"known_limit": "Where our DFT code holds a lanthanide's 4f shell in the core, it uses pslibrary's PAW files with an added f projector. That projector was set by agreement with VASP, so a repeat in VASP isn't wholly independent. "}, "run_times": ["melt and quench of 2 cells with the learned potential PET-MAD, 64 runs (162 atoms): 2,073 to 5,385 s each on 4 vCPUs (AMD EPYC, Intel Xeon).", "r²SCAN relaxation in our DFT code, 128 runs (162 atoms): 126 to 837 s each on 16 vCPUs (AMD EPYC, Intel Xeon).", "HSE06 single point in our DFT code, 4 runs (162 atoms): 454 to 574 s each on 16 vCPUs (AMD EPYC)."]}